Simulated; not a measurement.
{"formula": "NaCuSe", "space_group": "P4/nmm", "property": "orbital make-up of the electronic states", "method": {"name": "r²SCAN, with Löwdin's projections of the states", "program": "our DFT code", "known_error": "In our tests on 61 crystals, our DFT code and VASP agreed within 0.05 eV on a centre and 1 point on a share nine times in ten, but another choice of orbitals often changes a share by 10 to 60% of itself, and typically moves a centre by 0.1 eV, or by 0.3 for an early metal's d and 0.7 for a metal's p."}, "notes": ["Our DFT code projects the states on free atoms' orbitals, made orthogonal by Löwdin's method, and our own script averages over energy, so counts and shares are approximate.", "A shell's centre is the mean energy of the middle 80% of its filled states, over all its element's atoms, and its marks are the means around their 10% and 90% points. Its count includes its share of the bonds, so a formally empty shell has one too.", "Energies are from the valence-band top, and states are counted down to −12 eV, or −17 for Se 4p. A shell may have gaps between its marks, so its centre is a mean and needn't be a level. Weight in a distant band can pull a mark far out, and the centre too.", "The shares of the highest filled and the lowest empty state are means over any states that are degenerate with them. Those within 0.3 eV can differ, since a flatter band nearby can outweigh that state.", "These states are calculated without spin–orbit coupling, which would split Se 4p.", "The remaining notes are on the crystal's structure and ground state.", "A real form can lie above another if it is made at high pressure or temperature. DFT can also misrank two forms, as r²SCAN puts rutile above anatase, and hcp Co above bcc.", "r²SCAN puts Cu's and Ag's filled d levels too high, so such a compound's gap is typically 0.6 to 1.1 eV too narrow, and can close."], "caution": "Some of these results are doubtful; see the notes after them.", "structure": {"origin_choice": 2, "cell": {"a": 4.053, "c": 6.826}, "sites": [["Na", "2c", 0.25, 0.25, 0.338], ["Cu", "2a", 0.75, 0.25, 0], ["Se", "2c", 0.25, 0.25, 0.7772]], "relaxed_in": "r²SCAN", "starting_structure": "a measured one from the Crystallography Open Database"}, "values": {"filled_shells": {"Cu 3d": {"electrons_per_atom": 9.8, "centre_eV": -2.06, "lower_mark_eV": -3.7, "upper_mark_eV": -0.9}, "Se 4p": {"electrons_per_atom": 5.1, "centre_eV": -3.61, "lower_mark_eV": -5.5, "upper_mark_eV": -0.8}}, "shares_within_0.3_eV_of_the_valence_band_top_percent": {"Se 4p": 53, "Cu 3d": 44, "the rest": 3}, "shares_within_0.3_eV_of_the_conduction_band_bottom_percent": {"Se 4p": 11, "Cu 3d": 2, "the rest": 87}, "shares_of_the_highest_filled_state_percent": {"Se 4p": 57, "Cu 3d": 42, "the rest": 1}, "shares_of_the_lowest_empty_state_percent": {"Se 4p": 3, "the rest": 97}}, "ground_state": {"method": "r²SCAN", "program": "our DFT code", "energy_above_hull_meV_per_atom": 41, "magnetic_order": "none"}, "notes_on_the_results": {"notes": ["At the conduction-band bottom the band is so light that few k-points lie near it, so the shares within 0.3 eV of it may be off by 10 points.", "The rest of the states lies in shells that aren't named, such as most elements' outer s, or in no orbital, as between the atoms. At the conduction-band bottom it is so large that the named shells are a poor description. Most metals' empty p shells aren't projected on, so their neighbours' counts and shares take in part of that weight.", "The remaining notes are on the crystal's structure and ground state.", "Another structure of this formula, one built by analogy with a form of KCuSe, in space group P6_3/mmc, lies 16 meV per atom below the crystal."]}, "run_times": {"this_property": ["Our DFT code, r²SCAN single point with density of states (6 atoms, 245 k-points, 1,568-point k-mesh for the density of states): 19 s on 4 vCPUs (AMD EPYC)."]}}